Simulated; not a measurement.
{"formula": "TaMoB2", "space_group": "Amm2", "property": "optical response and colour of a metal", "method": {"name": "r²SCAN", "program": "dft", "known_error": "In our tests on 21 metals, its reflectance near 633 nm missed the measured one by 4 percentage points in the median, but by 19 to 28 in copper, TiN and AuAl₂, and in an earlier test by 38 in VN."}, "notes": ["The spectrum is that of independent particles, without local fields or spin–orbit coupling. The free electrons' damping isn't calculated, but taken as 0.1 eV. The transitions between bands are smeared by 0.1 eV, and their lifetimes, which would smooth peaks and dips, are left out.", "A reflectance is a flat surface's at normal incidence, and the colour is that of its mirror reflection in daylight. They and ε are means over polarisations. The film is free-standing and has that mean ε, and the sunlight is AM1.5G. The sphere is far smaller than the wavelength, and a value for a range is a mean over photon energy.", "The lowest plasmon is taken as the first energy at which ε₁ rises through zero with an ε₂ under 2, or under 5 if that zero is sharp."], "values": {"unscreened_plasma_energy_of_free_electrons_eV": 6.0, "least_unscreened_plasma_energy_over_polarisations_eV": 5.23, "polarisation_of_plasmon_and_onset": "along c", "lowest_plasmon_eV": null, "interband_onset_eV": null, "reflectance_percent": {"450 nm": 47, "550 nm": 53, "633 nm": 54, "650 nm": 54}, "permittivity_at_633_nm": {"ε1": 0.04, "ε2": 17}, "interband_ε2": {"0.5 eV": 33, "0.75 eV": 35, "1 eV": 32, "1.25 eV": 26, "1.5 eV": 27, "2 eV": 17, "3 eV": 15, "5 eV": 16}, "colour_CIELAB": {"L*": 77, "a*": 0, "b*": 6, "C*": 6}, "sunlight_absorbed_by_an_opaque_piece_percent": 40, "daylight_through_a_10_nm_film_percent": 26, "width_of_hyperbolic_range_eV": 0.0, "absorption_of_a_small_sphere_in_water_um2_per_um3": {"400 to 700 nm": 15, "700 to 1350 nm": 5.0}, "mean_interband_ε2_from_800_to_2500_nm": 31}, "structure": {"cell": {"a": 3.117, "b": 3.225, "c": 8.557}, "sites": [["Ta", "2a", 0, 0, 0], ["Mo", "2b", 0.5, 0, 0.2908], ["B", "2a", 0, 0, 0.7064], ["B", "2b", 0.5, 0, 0.587]], "relaxed_in": "r²SCAN", "starting_structure": "a calculated one from the Materials Project"}, "ground_state": {"method": "r²SCAN", "program": "dft", "energy_above_hull_meV_per_atom": 0, "magnetic_order": "none"}, "notes_on_the_results": {"notes": ["The free electrons' plasma energy is 6.00 eV (6.3 along a, 5.2 along b and 6.4 along c). The plasmon is given for light polarised along c, where the crystal conducts best. That polarisation's ε₁ first rises through zero at 2.23 eV, but with an ε₂ of 15 that is too damped to count as a plasmon. That polarisation has no plasmon up to 24 eV.", "Up to 8 eV, the mean ε₂ of the transitions between bands has a local peak of 17 at 4.6 eV. For light polarised along c, the ε₂ of the transitions between bands is already over 1 at 0.3 eV, the lowest energy that is looked at, so no onset is given.", "At 633 nm, by axis, ε is −8.9 + 18i along a, 10 + 17i along b and −1.0 + 17i along c. Depending on the polarisation, it reflects 63% along a, 46% along b and 52% along c, a contrast of 17 points.", "The absorption of a small sphere of it in water has no strong, clear peak between 0.5 and 5 eV, but rises to 31 μm² per μm³ by 5 eV. The sphere's plasmon needs ε₁ near −3.5 and a small ε₂.", "From 1.24 eV to 2.71 eV, ε₁ is negative for one polarisation and positive for another, and that is the widest of several such stretches. But to count as hyperbolic it has to be larger in size than ε₂ in both, and no such range is 0.05 eV wide. Within that stretch it comes nearest at 1.91 eV, where ε is −9.8 + 19i along a, 8.7 + 17i along b and −2.0 + 17i along c."]}, "run_times": {"this_property": ["r²SCAN single point with independent-particle optics (4 atoms, 1,350 k-points, 26 empty bands): 12 min on 4 vCPUs (AMD EPYC)."]}}